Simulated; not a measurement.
{"material": "amorphous Ge₃₆Sb₂₆Se₃₈", "family": "selector and phase-change alloys", "design": {"base": "Se", "second": "Ge", "second_percent": 36, "third": "Sb", "third_percent": 26, "fourth": null, "fourth_percent": 0}, "nominal_atomic_percent": {"Ge": 36.0, "Sb": 26.0, "Se": 38.0}, "method": "One cell of this glass, which learned potentials quenched from the melt and DFT then relaxed. One cell's values scatter about the glass's. The melts were cooled under a load, which was chosen to bring six trial glasses near their measured densities. So fast a quench leaves more disorder than a real glass has, and the composition may really crystallise or unmix. VASP then calculated the cells in r²SCAN+rVV10 at one k-point, without spin. A cell counts as relaxed if no force is over 0.15 eV/Å. A learned potential proposes how the ions follow a strain or a field, and directions in which it slides are pinned. That can leave one cell's modulus a fifth too high. The moduli are Voigt's averages, an upper bound. Neighbours are counted within 0.4 Å of the sum of their covalent radii but not across four-membered rings, and their means are over the atoms. The mean bond length averages each kind of bond's median. The formation energy is from the elements' crystals and molecules, whose runs had their own cutoff and k-meshes, with no correction. The electrons' responses are plain r²SCAN's. The spectrum is of independent electrons on a finer mesh, with the empty bands raised by HSE06's shift. Tauc's line is fitted where α is 100,000 to 400,000 per cm. The index is at 1550 nm, from that spectrum alone. The index leaves out the defects' absorption, below the Tauc gap or under 0.25 eV in r²SCAN. A nearly gapless cell's index can be a fifth from the others'.", "check_against_measurements": {"summary": "Against measurements on chalcogenide films and glasses, this method's mean error, and its root-mean-square error in a change, were: density 3% low and 4% (32 cases, and 1 with no value); Young's modulus 14% low and 20% (32 cases); index 7% high and 11% (18 cases); dielectric constant κ 4% high and 24% (8 cases, and 2 with no value); Tauc gap 22% low and 29% (27 cases). Over amorphous materials of all sorts, they were 1% high and 2% for 50 bond lengths, and 1% high and 13% for 53 coordination numbers. Between like materials the Tauc gap did no better than predicting no change. There were too few cases to judge dielectric constant κ. No formation energy or thermal conductivity was compared.", "properties": {"density": {"bar": "met", "least_change_taken_as_resolved": "10%"}, "Young's modulus": {"bar": "missed, with an error in a change of 20%, against a bar of 13% and 44% for predicting no change", "least_change_taken_as_resolved": "22%"}, "refractive index": {"bar": "missed, with an error in a change of 11%, against a bar of 3.5% and 22% for predicting no change", "least_change_taken_as_resolved": "13%"}, "mean bond length": {"bar": "missed, with an error in a change of 2.7% among films, against a bar of 2% and 22% for predicting no change", "least_change_taken_as_resolved": "4%"}, "mean coordination number": {"bar": "missed, with an error in a change of 13% (15% among films), against a bar of 10% and 69% for predicting no change", "least_change_taken_as_resolved": "17%"}}, "failed": {"Tauc gap, between like materials": "an error in a change of 29%, against a bar of 9% and 24% for predicting no change"}}, "atoms_in_the_cell": {"Ge": 36, "Sb": 26, "Se": 38}, "density_g_per_cm3": 5.206, "youngs_modulus_gpa": 26.865, "mean_coordination": 3.1, "mean_bond_length_angstrom": 2.63, "formation_energy_ev_per_atom": -0.041, "bulk_modulus_gpa": 22.303, "shear_modulus_gpa": 10.339, "failures": [], "structure_from_the_learned_potential": {"cubic_cell_side_angstrom": 14.016, "positions_angstrom": {"Ge": [[7.786, 0.154, 9.239], [11.447, 7.277, 5.506], [8.471, 5.442, 1.003], [10.83, 12.859, 1.357], [12.381, 7.68, 0.056], [7.908, 9.029, 13.757], [4.552, 0.879, 10.163], [6.616, 9.593, 10.315], [12.37, 12.725, 4.473], [2.32, 9.737, 3.882], [3.311, 6.308, 3.486], [7.526, 13.19, 2.002], [4.137, 10.851, 6.362], [13.218, 11.119, 2.696], [3.03, 9.177, 10.974], [5.719, 9.615, 3.282], [8.167, 12.201, 6.223], [13.403, 9.949, 8.902], [6.993, 2.735, 12.381], [0.038, 8.978, 3.593], [2.083, 7.449, 7.713], [10.174, 11.774, 7.786], [11.483, 4.579, 12.085], [1.327, 13.267, 9.828], [9.768, 7.205, 13.904], [9.703, 9.959, 3.261], [0.078, 7.14, 1.958], [3.989, 6.895, 10.681], [13.352, 8.764, 11.975], [9.499, 8.336, 6.726], [6.024, 5.76, 0.689], [1.964, 4.284, 4.085], [3.729, 12.785, 3.019], [1.324, 4.425, 0.52], [4.502, 3.362, 9.747], [1.221, 1.871, 11.915]], "Sb": [[5.445, 2.125, 2.195], [9.493, 4.175, 4.733], [12.745, 12.401, 7.175], [12.845, 1.3, 3.78], [11.87, 4.729, 6.236], [2.789, 1.738, 3.311], [5.331, 8.229, 13.855], [4.233, 13.172, 8.0], [4.088, 1.372, 5.972], [11.271, 1.343, 10.195], [8.705, 2.902, 8.585], [1.028, 1.527, 6.449], [2.832, 4.544, 11.545], [13.027, 0.451, 0.977], [4.071, 4.076, 7.177], [4.801, 3.561, 13.68], [8.689, 2.799, 0.554], [10.359, 5.32, 8.635], [13.332, 13.917, 11.673], [1.191, 4.403, 6.623], [12.153, 1.228, 7.394], [12.938, 7.366, 9.741], [7.162, 3.855, 6.325], [8.536, 6.519, 3.431], [6.95, 4.374, 10.292], [9.916, 1.53, 3.675]], "Se": [[1.18, 6.132, 9.65], [10.973, 2.619, 13.354], [12.481, 3.803, 10.091], [0.666, 12.451, 1.37], [13.251, 8.828, 5.833], [3.765, 8.25, 5.095], [7.945, 9.744, 5.542], [10.279, 9.492, 8.653], [2.034, 11.64, 5.295], [11.115, 7.205, 3.137], [7.69, 10.572, 1.747], [9.766, 12.881, 9.939], [3.557, 10.498, 1.928], [11.45, 10.488, 1.131], [8.986, 13.414, 14.012], [4.706, 10.748, 11.502], [5.265, 13.714, 1.004], [6.625, 12.071, 8.418], [8.347, 10.401, 11.92], [5.612, 11.859, 4.481], [13.972, 4.723, 2.756], [2.521, 7.227, 1.436], [9.786, 6.204, 11.685], [5.501, 5.383, 3.077], [6.602, 0.392, 11.538], [13.397, 5.585, 13.092], [9.752, 1.014, 6.303], [1.579, 1.59, 8.991], [10.008, 12.487, 3.801], [4.474, 6.933, 8.335], [8.16, 6.599, 7.57], [6.239, 7.25, 11.597], [12.573, 10.83, 11.094], [1.433, 1.964, 0.441], [2.023, 9.791, 8.863], [1.545, 9.2, 12.82], [6.691, 1.51, 5.196], [2.913, 14.004, 11.735]]}}, "structure_relaxed_by_dft": {"cubic_cell_side_angstrom": 14.096, "positions_angstrom": {"Ge": [[7.723, 0.198, 9.219], [11.497, 7.427, 5.559], [8.634, 5.343, 1.056], [10.881, 12.938, 1.379], [12.563, 7.665, 0.073], [8.16, 8.967, 13.811], [4.52, 0.822, 10.325], [6.645, 9.506, 10.258], [12.497, 12.945, 4.469], [2.398, 9.907, 4.237], [3.486, 6.676, 3.192], [7.515, 12.949, 2.09], [3.658, 10.591, 7.291], [13.429, 11.279, 2.78], [2.935, 9.335, 10.955], [5.666, 9.734, 3.694], [8.14, 12.315, 6.141], [12.787, 9.967, 9.199], [7.104, 2.626, 12.46], [0.159, 9.106, 3.703], [1.967, 7.444, 7.678], [10.213, 11.951, 7.666], [11.537, 4.392, 12.258], [1.355, 13.479, 9.779], [9.962, 7.105, 13.991], [10.036, 10.07, 3.348], [14.071, 7.223, 2.06], [3.774, 6.964, 10.762], [13.569, 9.004, 12.228], [9.508, 8.371, 6.778], [6.195, 5.629, 0.526], [2.188, 4.565, 3.898], [3.86, 12.921, 3.088], [1.261, 4.516, 0.607], [4.596, 3.283, 9.736], [1.081, 1.88, 11.933]], "Sb": [[5.601, 2.261, 2.211], [9.777, 4.279, 4.89], [12.843, 12.511, 7.154], [13.114, 1.368, 3.643], [12.217, 4.881, 6.262], [2.908, 1.987, 3.267], [5.599, 8.17, 13.982], [4.264, 13.33, 8.138], [4.187, 1.299, 5.906], [11.337, 1.259, 10.2], [8.829, 2.915, 8.538], [1.294, 1.411, 6.369], [2.872, 4.454, 11.487], [13.178, 0.4, 0.881], [4.267, 3.972, 7.109], [4.801, 3.522, 13.589], [8.729, 2.648, 0.766], [10.583, 5.323, 8.659], [13.367, 13.901, 11.644], [1.36, 4.323, 6.452], [12.288, 1.255, 7.423], [12.898, 7.406, 10.234], [7.262, 3.82, 6.193], [8.436, 6.409, 3.488], [7.051, 4.255, 10.36], [10.136, 1.743, 3.558]], "Se": [[0.924, 6.113, 9.522], [11.001, 2.436, 13.49], [12.646, 3.698, 10.287], [0.75, 12.5, 1.326], [13.132, 9.148, 5.843], [3.903, 8.563, 5.476], [7.967, 9.813, 5.628], [10.199, 9.672, 8.669], [2.036, 11.724, 5.694], [10.984, 7.365, 3.201], [7.986, 10.251, 1.833], [9.755, 12.964, 9.844], [3.513, 10.521, 2.2], [11.635, 10.527, 1.279], [8.969, 13.4, 0.068], [4.732, 10.817, 11.261], [5.329, 13.647, 1.088], [6.636, 12.196, 8.368], [8.37, 10.298, 11.896], [5.683, 12.052, 4.581], [14.012, 4.834, 2.833], [2.169, 7.314, 1.081], [9.757, 5.945, 11.86], [5.567, 5.186, 2.86], [6.589, 0.306, 11.587], [13.456, 5.558, 13.168], [9.944, 1.12, 6.285], [1.504, 1.782, 8.954], [10.113, 12.745, 3.828], [4.332, 7.063, 8.449], [8.324, 6.551, 7.713], [6.104, 7.308, 11.576], [12.038, 10.644, 11.493], [1.315, 1.998, 0.378], [1.758, 9.783, 8.844], [1.548, 10.091, 12.734], [7.156, 1.746, 4.456], [2.789, 14.089, 11.843]]}}, "run_times": ["melt and quench on a learned NEP in LAMMPS, and an anneal on PET-MAD-S 1.6, 6 runs (100 atoms): 999 to 1,481 s each on 4 vCPUs (AMD EPYC).", "r²SCAN+rVV10 relaxation in VASP, 6 runs (100 atoms): 402 to 1,493 s each on 16 vCPUs (AMD EPYC, Intel Xeon).", "r²SCAN response to a field in VASP, 3 runs (100 atoms): 2,240 to 4,329 s each on 16 vCPUs (AMD EPYC).", "r²SCAN+rVV10 force constants in VASP, 3 runs (100 atoms): 378 to 564 s each on 16 vCPUs (AMD EPYC, Intel Xeon).", "r²SCAN+rVV10 elastic constants in VASP, 6 runs (100 atoms): 671 to 1,314 s each on 16 vCPUs (AMD EPYC, Intel Xeon).", "HSE06 levels in VASP, 4 runs (100 atoms): 134 to 276 s each on 16 vCPUs (AMD EPYC, Intel Xeon).", "r²SCAN optical spectrum in VASP, 4 runs (100 atoms): 504 to 583 s each on 16 vCPUs (AMD EPYC).", "r²SCAN response to a field in VASP, with no result: 3,457 s on 16 vCPUs (Intel Xeon)."]}